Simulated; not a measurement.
{"formula": "TaRuSb", "space_group": "F-43m", "property": "point defect", "of": {"defect": "Se on Sb's site"}, "method": {"name": "HSE06 supercell at one k-point, with the atoms held where r²SCAN left them after a search in PBEsol, and corrected for its size", "program": "VASP 6.6.1, with our DFT code for the band gap and the permittivities, and pydefect 0.10.1 for the correction", "known_error": "Twenty donors' levels were 0.13 eV from measured ones on average, but the eight deeper than 0.1 eV were 0.3 off and the worst 1.2."}, "notes": ["Charges from +1 to −1 were calculated, in a supercell of 48 atoms whose images lie 10.7 Å apart. There, at one mean-value k-point, away from Γ, VASP relaxed eight defect structures with PBEsol, and then, with r²SCAN, the best at each charge that the defect held. A relaxation stops, often at its first step in the second functional, once it is predicted to gain under 4 meV more in the first or 8 meV in the second, and that gain is counted. One that runs out of steps may have up to 50 meV left. The size correction (after Kumagai and Oba) uses a static permittivity of 30.", "Only the nearest neighbours are listed, so longer bonds may be left out.", "A shallow level's depth isn't the hybrid's own, since the model takes its mass and permittivity from the study in r²SCAN."], "caution": "Some of these results are doubtful; see the notes after them.", "values": {"host_band_gap_eV": 1.29, "stable_charges": [1, 0], "further_charges_may_be_stable": true, "transition_levels": [{"charges": "+1/0", "above_valence_band_eV": 1.29, "below_conduction_band_eV": 0.0, "kind": "shallow donor"}]}, "structure": {"cell": {"a": 6.153}, "sites": [["Ta", "4a", 0, 0, 0], ["Ru", "4c", 0.25, 0.25, 0.25], ["Sb", "4b", 0.5, 0.5, 0.5]], "relaxed_in": "r²SCAN", "starting_structure": "a calculated one from the Materials Project"}, "ground_state": {"method": "r²SCAN", "program": "our DFT code", "energy_above_hull_meV_per_atom": 0, "magnetic_order": "none"}, "notes_on_the_results": {"notes": ["VASP then ran HSE06 on two of the defect's structures and on the perfect cell, with the atoms held. Those are the states that were stable in r²SCAN or might become so, and the hybrid hasn't tested any other charge. The valence-band top is the perfect cell's highest level, moved by r²SCAN's step from its k-point to the true top, and the gap of 1.3 eV is HSE06's by our DFT code. These values leave out spin–orbit coupling, which narrows the ground state's gap by 0.03 eV.", "As the Fermi level rises through the gap, the defect's charge goes from +1 to 0. (+1/0) is shallow: no deeper state of its electron was found, and a hydrogen-like model with a calculated band mass of 0.33 free-electron masses binds it by under 0.01 eV. No negative state was found to be stable in the gap.", "Counting from the valence-band top, the study from r²SCAN's energies, in the same gap, has (+1/0) shallow, under 0.01 eV from the conduction-band bottom by a hydrogen-like model.", "At a charge of +1, it has 4 Ru at 2.59 Å and 6 Ta at 3.07 Å, where Sb had 4 Ru at 2.66 Å and 6 Ta at 3.08 Å.", "This method can miss carriers that trap themselves on low-spin Co in its oxides, so it may miss one on Ru here, and a shallow level may in truth be deep. At a charge of −1 the extra electrons spread widely from each of the search's usual starting structures that settled in PBEsol, whose conduction band lies too low. So four distorted starting structures were relaxed again at a k-point where that band lies 0.77 eV higher. None gave a settled structure with those electrons localised in the gap. A DX centre isn't ruled out.", "The remaining notes are on the crystal's structure and ground state.", "Without spin–orbit coupling, a narrow gap in r²SCAN of a compound of Sb, Te, Hg or Tl can be too wide as well as too narrow."]}, "run_times": {"this_property": ["Our DFT code, r²SCAN single point (3 atoms, 6×6×6 k-mesh): 5 s on 4 vCPUs (AMD EPYC).", "Our DFT code, HSE06 single point with band energies (3 atoms, 6×6×6 k-mesh, bands at 3 k-points): 19 s on 16 vCPUs (AMD EPYC).", "Our DFT code, r²SCAN single point with band energies (3 atoms, 7×7×7 k-mesh, bands at 4 k-points): 5 s on 4 vCPUs (AMD EPYC).", "Our DFT code, r²SCAN DFPT Γ-point phonons, permittivity and Born charges with their ground state (3 atoms, 6×6×6 k-mesh, further k-points of its own for the field's response): 13 s on 4 vCPUs (AMD EPYC).", "pydefect, finite-size charge corrections, 9 runs: 2 to 3 s each on 4 vCPUs (Intel Xeon), summing to 22 s.", "Its runs, timed or not, include those on the perfect crystal, and the semilocal search for the defect's structures."]}}